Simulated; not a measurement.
{"formula": "LuNbO4", "space_group": "C2/c", "property": "point defect", "of": {"defect": "F on O's site", "site": ["O", "8f", 0.1651, 0.2881, 0.6631]}, "method": {"name": "r²SCAN supercell at one k-point, searched from several starting structures in PBEsol, relaxed in VASP, given its energies by single points in our DFT code, corrected for its size, and set against HSE06's band edges", "program": "VASP 6.6.1 for the supercells' structures, with our DFT code for their energies, our DFT code for the band edges and the permittivity, and pydefect 0.10.1 for the correction", "known_error": "Twenty donors' levels were 0.15 eV from measured ones on average, but the seven deeper than 0.1 eV were 0.4 off and the worst 1.4; formation energies were 0.5 eV off for Schottky and Frenkel pairs, nearly all in halides, and a like calculation of neutral oxygen vacancies was 0.8 eV off. All those tests but the oxygen vacancies' had VASP's energies for the supercells, and not our DFT code's. The cells weren't relaxed again in our DFT code, which would usually change the energies only slightly. A capture's relaxation and emission peak are more sensitive to that."}, "notes": ["Only the nearest neighbours are listed, so longer bonds may be left out. In such a compound of Nb, HSE06's gap may be too wide as well as too narrow, and the levels' depths err with it. The edges' error also passes into the formation energies of charged states, and of those with a shallow or localised carrier.", "The remaining notes are on the crystal's structure and ground state.", "In a wide-gap oxide of Ti, V, Nb, Ta, Mo or W, the gap in r²SCAN is typically 0 to 15% below the measured edge of absorption, by our tests."], "caution": "Some of these results are doubtful; see the notes after them.", "structure": {"cell": {"a": 7.014, "b": 10.833, "c": 5.054, "beta": 132.17}, "sites": [["Lu", "4e", 0, 0.1282, 0.25], ["Nb", "4e", 0, 0.6097, 0.25], ["O", "8f", 0.1651, 0.2881, 0.6631], ["O", "8f", 0.2499, 0.0324, 0.793]], "relaxed_in": "r²SCAN", "starting_structure": "a calculated one from the Materials Project"}, "values": {"host_band_gap_eV": 5.23, "stable_charges": [1, 0], "further_charges_may_be_stable": true, "transition_levels": [{"charges": "+1/0", "above_valence_band_eV": 4.19, "below_conduction_band_eV": 1.04}], "formation_energy_with_fermi_level_at_valence_band_top_eV": {"+1": -3.23, "0": 0.96}, "formation_energy_with_fermi_level_in_mid_gap_eV": -0.61, "growth_for_these_energies": {"favours_the_defect": "most", "chemical_potentials_from_elements_at_0_K_eV": {"F": -4.54, "O": -4.06}, "in_equilibrium_with": ["solid LuF₃ (structure by analogy)", "solid NbO from the Materials Project"]}, "unpaired_electrons": {"+1": 0, "0": 1}, "capture_of_a_carrier": {"charge_before": 0, "captures": "hole", "zero_phonon_line_eV": 4.19, "relaxation_energy_eV": 0.86, "mean_phonon_energy_meV": 77, "huang_rhys_factor": 11.1, "classical_barrier_to_nonradiative_capture_eV": 3.23, "emission_peak_if_radiative_eV": 3.33, "emission_width_at_300_K_eV": 0.64}}, "ground_state": {"method": "r²SCAN", "program": "our DFT code", "energy_above_hull_meV_per_atom": 0, "magnetic_order": "none"}, "notes_on_the_results": {"notes": ["Charges from +1 to −3 were calculated, in a supercell of 60 atoms whose images lie 9.7 Å apart. There, at one mean-value k-point, away from Γ, VASP relaxed 17 defect structures with PBEsol, and then, with r²SCAN, the best at each charge that the defect held. A relaxation stops, often at its first step in the second functional, once it is predicted to gain under 4 meV more in the first or 8 meV in the second, and that gain is counted. One that runs out of steps may have up to 50 meV left. The size correction (after Kumagai and Oba) uses a static permittivity of 14 to 30 by axis. Of two sites it is on the one that is lowest at a charge of +1, by 0.11 eV in PBEsol. Its other charges were started only there, and on another site its levels may differ.", "Aligned by the mean electrostatic potential, HSE06's valence-band top lies 0.73 eV below r²SCAN's, and its conduction-band bottom 0.45 eV above r²SCAN's, whose gap is 4.04 eV with the supercell's settings. Unless it is said below, a deep level stays put while those edges move, so its depth changes by that edge's shift.", "The formation energies and levels are from single points in our DFT code with r²SCAN, at the same k-point, on the structures that VASP relaxed: the perfect cell's and the defect's at charges of +1, 0, −1, −2 and −3. The elements' energies are our DFT code's too, as the chemical potentials are. The structures, the spins, the orbitals that decide which states count and the relaxation that follows a capture are VASP's. So are r²SCAN's own gap and band edges above, and the energy by which the perfect crystal traps a carrier, which therefore compares only roughly with the energies here.", "At a charge of +1, it has 1 Nb at 2.08 Å and 2 Lu at 2.35 to 2.38 Å, where O had 1 Nb at 1.86 Å and 2 Lu at 2.27 to 2.33 Å. At a charge of 0, with one unpaired electron and 85% of the atoms' spin on one Nb, it has 1 Nb at 2.11 Å and 2 Lu at 2.29 to 2.33 Å, where O had 1 Nb at 1.86 Å and 2 Lu at 2.27 to 2.33 Å. At a charge of −2, with one unpaired electron and 71% of the atoms' spin on two Nb, it has 2 Lu at 2.28 to 2.43 Å, 1 Nb at 2.32 Å and 4 O at 2.62 to 2.72 Å, where O had 1 Nb at 1.86 Å, 2 Lu at 2.27 to 2.33 Å and 4 O at 2.69 to 2.73 Å.", "At a charge of 0 the defect can capture a hole from the valence-band top, which frees 4.19 eV. The atoms then move, by 1.7 amu^½ Å in mass-weighted distance, and give 0.86 eV to phonons, so the emission peaks at 3.33 eV. Of that relaxation, 0.30 eV is the correction for the cell's size, mostly for the ions' polarisation beyond it. The motion and its forces are only those within the cell. By the forces that set off that motion, the phonons' mean energy is 77 meV, and so the Huang–Rhys factor is 11. That makes the band 0.61 eV wide at half its height in the cold, and 0.64 eV at 300 K. The two states' parabolas cross 3.2 eV up, which is the classical barrier to capture without light. Any error in HSE06's gap passes into these energies. Stiff modes rule the phonons' mean energy, so the Huang–Rhys factor is a lower bound. The hole is taken from its band's edge, though by this method it first traps itself in this crystal, by 0.30 eV, which would lower the zero-phonon line by as much. In our tests in GaN, this method's emission peaks were 0.15 to 0.9 eV too low.", "At a charge of −2, but for the move of the conduction-band bottom to HSE06's, electrons are bound hardly more deeply than in the perfect crystal, if at all, and may lie on the host. So that charge isn't counted. Whether a charge more negative than 0 is stable isn't known, since that turns on an energy that this method can't give.", "F₂ and O₂ are taken as no richer than at 1000 K and 1 bar, and all else is at 0 K. With the Fermi level less than 3.23 eV above the valence-band top its energy is below zero, so it would form until it had pushed the Fermi level back.", "At one or more charges, the potentials at the distant atoms, on which the correction for the supercell's size is aligned, disagree among themselves. So that correction is unusually uncertain there, and the values that it's likeliest to spoil aren't given."]}, "run_times": {"this_property": ["Our DFT code, r²SCAN single point, 7 runs: from 7 s (12 atoms, 75 k-points) to 2.2 min (60 atoms, 1 k-point, spin-polarised, charged cell) on 4 vCPUs, summing to 7.5 min.", "Our DFT code, HSE06 single point with band energies (12 atoms, 45 k-points, bands at 6 k-points): 54 s on 16 vCPUs (AMD EPYC).", "Our DFT code, r²SCAN single point with band energies (12 atoms, 128 k-points, bands at 4 k-points): 8 s on 4 vCPUs (AMD EPYC).", "Our DFT code, r²SCAN DFPT Γ-point phonons, permittivity and Born charges with their ground state (12 atoms, 75 k-points, further k-points of its own for the field's response): 22 s on 16 vCPUs (AMD EPYC).", "pydefect, finite-size charge corrections, 20 runs: 2 to 4 s each on 4 vCPUs, summing to 47 s.", "Its runs, timed or not, include those on the perfect crystal, and any on an element, but not those behind its hull of competing phases."]}}